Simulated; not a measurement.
{"formula": "Sr2Hf3O8", "space_group": "C2/m", "property": "point defect", "of": {"defect": "Nb on Hf's site", "site": ["Hf", "4h", 0, 0.2629, 0.5]}, "method": {"name": "DD-RSH-CAM supercell at one k-point, with the atoms held where r²SCAN left them after a search in PBEsol, and corrected for its size", "program": "VASP 6.6.1, with our DFT code for the band gap and the permittivities, and pydefect 0.10.1 for the correction", "known_error": "Seventeen donors' levels were 0.19 eV from measured ones on average, but the six deeper than 0.1 eV were 0.4 off and the worst 1.7."}, "notes": ["Where Nb has a partly filled d or f shell, its levels are less sure, since its structures and spins come from semilocal functionals, and a hybrid too can misplace such a shell.", "Each charge's spin was chosen at a k-point that splits degenerate levels, and in PBEsol unless another came close there, so a higher one may be the true one. Only the nearest neighbours are listed, so longer bonds may be left out.", "The remaining notes are on the crystal's structure and ground state.", "The gap in r²SCAN is typically 20 to 30% too narrow, by our tests."], "caution": "Some of these results are doubtful; see the notes after them.", "structure": {"cell": {"a": 11.859, "b": 6.515, "c": 5.451, "beta": 110.71}, "sites": [["Sr", "4i", 0.2798, 0, 0.8409], ["Hf", "2a", 0, 0, 0], ["Hf", "4h", 0, 0.2629, 0.5], ["O", "4i", 0.0961, 0, 0.4071], ["O", "4i", 0.3969, 0, 0.5445], ["O", "8j", 0.1027, 0.2169, 0.8912]], "relaxed_in": "r²SCAN", "starting_structure": "a calculated one from the Alexandria database"}, "values": {"host_band_gap_eV": 7.64, "stable_charges": [1, 0, -1, -2], "transition_levels": [{"charges": "+1/0", "above_valence_band_eV": 4.82, "below_conduction_band_eV": 2.82}, {"charges": "0/-1", "above_valence_band_eV": 5.79, "below_conduction_band_eV": 1.85}, {"charges": "-1/-2", "above_valence_band_eV": 6.7, "below_conduction_band_eV": 0.93}]}, "ground_state": {"method": "r²SCAN", "program": "our DFT code", "energy_above_hull_meV_per_atom": 69, "magnetic_order": "none"}, "notes_on_the_results": {"notes": ["Charges from +1 to −3 were calculated, in a supercell of 65 atoms whose images lie 9.9 Å apart. There, at one mean-value k-point, away from Γ, VASP relaxed 24 defect structures with PBEsol, and then, with r²SCAN, the best at each charge that the defect held. A relaxation stops, often at its first step in the second functional, once it is predicted to gain under 4 meV more in the first or 8 meV in the second, and that gain is counted. One that runs out of steps may have up to 50 meV left. The size correction (after Kumagai and Oba) uses a static permittivity of 9.4 to 17.6 by axis. Of two sites it is on the one that is lowest at a charge of +1, by 0.09 eV in PBEsol. Its other charges were started only there, and on another site its levels may differ.", "VASP then ran DD-RSH-CAM on five of the defect's structures and on the perfect cell, with the atoms held. Those are the states that were stable in r²SCAN or might become so, with any other spin that lay lowest in PBEsol but that neither of the two could hold, and the hybrid hasn't tested any other charge. The valence-band top is the perfect cell's highest level, moved by r²SCAN's step from its k-point to the true top, and the gap of 7.6 eV is DD-RSH-CAM's by our DFT code. These values leave out spin–orbit coupling, which hardly changes the ground state's gap. DD-RSH-CAM's share of exact exchange falls from 100% at short range to 28% at long range, which is the inverse of the crystal's electronic permittivity, and is half way between at 0.3 Å. Where a band edge is made of d levels whose shell isn't full, DD-RSH-CAM's gap can be far too wide: by 1 to 3 eV in the monoxides from MnO to NiO (Liu et al., 2020, J. Phys.: Condens. Matter 32, 015502). In our tests it is 0.7 eV too wide in TiO₂, whose shell is empty, and in LiCoO₂, whose cobalt has no moment, it is 6.5 eV where HSE06 gives 4.2.", "As the Fermi level rises through the gap, the defect's charge goes from +1 to 0, then −1, then −2. (+1/0) lies 4.82 eV above the valence-band top and 2.82 eV below the conduction-band bottom. (0/−1) lies 5.79 eV above the valence-band top and 1.85 eV below the conduction-band bottom. (−1/−2) lies 6.70 eV above the valence-band top and 0.93 eV below the conduction-band bottom.", "Counting from the valence-band top, the study from r²SCAN's energies, in HSE06's gap of 6.0 eV, has (+1/0) at 4.00 eV; (0/−1) at 4.77 eV; (−1/−2) at 5.48 eV. That puts (+1/0) 1.95 eV, (0/−1) 1.18 eV and (−1/−2) 0.47 eV below HSE06's conduction-band bottom.", "At a charge of +1, it has 6 O at 1.95 to 2.18 Å, where Hf had 6 O at 2.04 to 2.21 Å. At a charge of 0, with one unpaired electron and 86% of the atoms' spin on one Nb, it has 6 O at 2.00 to 2.30 Å, where Hf had 6 O at 2.04 to 2.21 Å. At a charge of −1, with two unpaired electrons and 92% of the atoms' spin on one Nb, it has 6 O at 2.12 to 2.33 Å, where Hf had 6 O at 2.04 to 2.21 Å. At a charge of −2, with three unpaired electrons and 89% of the atoms' spin on one Nb, it has 6 O at 2.25 to 2.35 Å, where Hf had 6 O at 2.04 to 2.21 Å.", "In the study in r²SCAN, the last electron at a charge of −2 is bound hardly more deeply, if at all, than one that traps itself in the perfect crystal, which gains 0.34 eV with its self-interaction avoided. So it may belong or pass to the host, and that charge may not be stable."]}, "run_times": {"this_property": ["Our DFT code, r²SCAN DFPT permittivity and Born charges with their ground state (13 atoms, 48 k-points, further k-points of its own for the field's response): 15 s on 16 vCPUs (AMD EPYC).", "Our DFT code, RPA@r²SCAN dielectric matrix at one q-point with its ground state (13 atoms, 4 k-points, 822 empty bands, 150 eV screening cutoff): 10 s on 16 vCPUs (AMD EPYC).", "Our DFT code, DD-RSH-CAM single point (13 atoms, 30 k-points): 28 s on 16 vCPUs (AMD EPYC).", "Our DFT code, DD-RSH-CAM's screened stand-in single point with band energies (13 atoms, 30 k-points, bands at 5 k-points): 79 s on 16 vCPUs (AMD EPYC).", "Our DFT code, r²SCAN single point (13 atoms, 48 k-points): 8 s on 4 vCPUs (Intel Xeon 6975P-C).", "Our DFT code, HSE06 single point with band energies (13 atoms, 30 k-points, bands at 5 k-points): 40 s on 16 vCPUs (AMD EPYC).", "Our DFT code, r²SCAN single point with band energies (13 atoms, 135 k-points, bands at 4 k-points): 20 s on 4 vCPUs (Intel Xeon 6975P-C).", "Our DFT code, r²SCAN DFPT Γ-point phonons, permittivity and Born charges with their ground state (13 atoms, 48 k-points, further k-points of its own for the field's response): 5 s on one H100 GPU.", "pydefect, finite-size charge corrections, 30 runs: 2 to 3 s each on 4 vCPUs (AMD EPYC), summing to 77 s.", "Its runs, timed or not, include those on the perfect crystal, and the semilocal search for the defect's structures."]}}